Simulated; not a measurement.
{"formula": "Mo5B3", "space_group": "I4/mcm", "property": "orbital make-up of the electronic states", "method": {"name": "r²SCAN, with Löwdin's projections of the states", "program": "our DFT code", "known_error": "In our tests on 61 crystals, our DFT code and VASP agreed within 0.05 eV on a centre and 1 point on a share nine times in ten, but another choice of orbitals often changes a share by 10 to 60% of itself, and typically moves a centre by 0.1 eV, or by 0.3 for an early metal's d and 0.7 for a metal's p."}, "notes": ["Our DFT code projects the states on free atoms' orbitals, made orthogonal by Löwdin's method, and our own script averages over energy, so counts and shares are approximate.", "A shell's centre is the mean energy of the middle 80% of its filled states, over all its element's atoms, and its marks are the means around their 10% and 90% points. Its count includes its share of the bonds, so a formally empty shell has one too.", "Energies are from the Fermi level, and states are counted down to −17 eV. A shell may have gaps between its marks, so its centre is a mean and needn't be a level. Weight in a distant band can pull a mark far out, and the centre too.", "Densities of states are of both spins, and are converged to about 5%, except beside narrow peaks and in dips. Those at the Fermi level are averaged over about 0.1 eV, so beside a steep edge they take in its tail.", "The rest of the states lies in shells that aren't named, such as most elements' outer s, or in no orbital, as between the atoms. Most metals' empty p shells aren't projected on, so their neighbours' counts and shares take in part of that weight."], "structure": {"cell": {"a": 5.882, "c": 10.863}, "sites": [["Mo", "4c", 0, 0, 0], ["Mo", "16l", 0.1685, 0.6685, 0.1453], ["B", "4a", 0, 0, 0.25], ["B", "8h", 0.383, 0.883, 0]], "relaxed_in": "r²SCAN", "starting_structure": "a calculated one from the Open Quantum Materials Database"}, "values": {"filled_shells": {"Mo 4d": {"electrons_per_atom": 5.1, "centre_eV": -3.5, "lower_mark_eV": -6.8, "upper_mark_eV": -1.0}, "B 2p": {"electrons_per_atom": 2.5, "centre_eV": -4.4, "lower_mark_eV": -7.0, "upper_mark_eV": -2.1}}, "states_at_the_fermi_level_per_eV_per_atom": 0.48, "mean_states_per_eV_per_atom_in_ranges_from_the_fermi_level": {"−1.5 to 0 eV": 0.32, "−0.3 to 0 eV": 0.44, "0 to 0.3 eV": 0.55, "0 to 1.5 eV": 0.7}, "shares_at_the_fermi_level_percent": {"Mo 4d": 88, "B 2p": 8, "the rest": 3}, "states_at_the_fermi_level_per_eV_per_atom_of_its_element": {"Mo 4d": 0.67, "B 2p": 0.11}}, "ground_state": {"method": "r²SCAN", "program": "our DFT code", "energy_above_hull_meV_per_atom": 24, "magnetic_order": "none"}, "notes_on_the_results": {"notes": ["Within 1.5 eV of the Fermi level the density of states, per eV and atom and averaged over about 0.1 eV, is highest (0.90) at +1.35 eV. Within 1.5 eV of the Fermi level it is lowest (0.20) at −1.10 eV."]}, "run_times": {"this_property": ["Our DFT code, r²SCAN single point with density of states (16 atoms, 7×7×7 k-mesh, 13×13×13 k-mesh for the density of states): 18 s on 16 vCPUs (AMD EPYC)."]}}